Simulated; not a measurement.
{"formula": "Na3In3HfS8", "space_group": "R-3m", "property": "electric field gradients and quadrupole couplings", "method": {"name": "r²SCAN", "program": "dft", "known_error": "In our tests on 74 crystals, 83 quadrupole couplings of various elements lay typically 10% from the measured ones, and within 25% four times in five, though small ones can be far off."}, "notes": ["The gradients are for atoms at rest. Vzz is the tensor's principal value of largest size. A coupling is the size of eQVzz/h, for the isotope's tabulated quadrupole moment Q (Stone, IAEA, INDC(NDS)-0833, 2021). A site's number counts its element's sites in the structure's order.", "Spin–orbit coupling is left out, which can move the gradients at and beside In and Hf. In our tests it moved some heavy elements' by next to nothing, and Bi's in Bi₂Se₃ by over half.", "The remaining notes are on the crystal's structure and ground state.", "The gap in r²SCAN is typically 20 to 30% too narrow, by our tests."], "caution": "Some of these results are doubtful; see the notes after them.", "structure": {"cell": {"a": 7.567, "c": 20.177}, "sites": [["Na", "9d", 0.5, 0, 0.5], ["In", "9e", 0.5, 0, 0], ["Hf", "3a", 0, 0, 0], ["S", "6c", 0, 0, 0.2621], ["S", "18h", 0.1618, 0.8382, 0.0723]], "relaxed_in": "r²SCAN", "starting_structure": "a calculated one from the Alexandria database"}, "values": {"sites": {"Na": {"Vzz_1e21_V_per_m2": -0.32, "asymmetry": 1.0, "isotope": "23Na", "quadrupole_coupling_size_MHz": 0.813, "highest_NQR_line_MHz": 0.469}, "In": {"Vzz_1e21_V_per_m2": -1.98, "asymmetry": 0.0, "Vzz_axis": "towards a neighbouring S", "isotope": "115In", "quadrupole_coupling_size_MHz": 37.0, "highest_NQR_line_MHz": 6.17}, "Hf": {"Vzz_1e21_V_per_m2": 2.18, "asymmetry": 0.0, "isotope": "177Hf", "quadrupole_coupling_size_MHz": 177, "highest_NQR_line_MHz": 38.0}, "S1": {"Vzz_1e21_V_per_m2": -2.13, "asymmetry": 0.0, "isotope": "33S", "quadrupole_coupling_size_MHz": 3.57, "highest_NQR_line_MHz": 1.79}, "S2": {"Vzz_1e21_V_per_m2": -4.48, "asymmetry": 0.23, "isotope": "33S", "quadrupole_coupling_size_MHz": 7.52, "highest_NQR_line_MHz": 3.8}}}, "ground_state": {"method": "r²SCAN", "program": "dft", "energy_above_hull_meV_per_atom": 19, "magnetic_order": "none"}, "notes_on_the_results": {"notes": ["Among the atoms of In, Vzz lies along 3 different directions.", "By Löwdin's projections, In's p orbital along the axis of Vzz holds 0.51 electrons, and the two across it 0.52 each on average. These counts move charge from anions to cations, so they compare only between sites with like neighbours, and to about 0.03 electron. In our tests an imbalance of under 0.2 electron followed the gradient poorly.", "Where the asymmetry is near 1, Vzz's sign and axis say little."]}, "run_times": {"this_property": ["r²SCAN single point with electric field gradients (15 atoms, 5×5×5 k-mesh): 10 s on 4 vCPUs (Intel Xeon).", "r²SCAN single point (15 atoms, 5×5×5 k-mesh): 18 s on 4 vCPUs (Intel Xeon).", "Together these used 1.9 vCPU-minutes."]}}